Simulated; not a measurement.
{"material": "amorphous SiO₂/largely crystalline HfO₂ with an oxide layer of Tb", "family": "dipole layers between amorphous silica and largely crystalline hafnia", "design": {"dopant": "Tb", "codopant": null, "share": 50}, "added_cations_1e14_per_cm2": {"Tb": 7.26}, "method": "Learned potentials made this structure. NEP89 quenched the two films, and PET-MAD relaxed them, and then, with every mass set to 25 u, melted the middle of the stack at 5000 K, held it at 3200 K for 4.5 ps, cooled it to 1400 K in 9 ps and then to 100 K, and relaxed it. r²SCAN in our DFT code at 500 eV (PAW, Γ point, dipole correction) then relaxed it for up to 12 steps, towards 0.12 eV/Å. Atoms tagged 0 stayed where the potentials put them, and those tagged 2 moved as one body. The undoped stacks' and crystalline oxides' values were calculated beforehand in our DFT code, with the same PAW files. A threshold shift is the vacuum step of a blank, which is the same stack with a layer of HfO₂, less this stack's. The learned potential is poor for open 4f shells, so it melted Y in place of Tb, and only the DFT relaxation tells the two apart. There Tb is trivalent, with its 4f electrons held in the core, so their levels are left out of the gap.", "check_against_measurements": "This method missed its check: for six elements, differences between mean shifts were 0.32 V off, where 0.25 was allowed and predicting no change gives 0.44. That supports a large change's direction, and not its size. The other quantities are unchecked. No measured shift was compared for Tb.", "limits": "There is no silicon channel, gate metal or fixed charge, and the layer was put at the interface by hand. The potentials have no explicit long-range electrostatics. PET-MAD's energies favour large dipoles more than r²SCAN's do, so it probably exaggerates differences between layers. The slab's free faces can set its gap. The melt's height is fixed by an assumed volume for each oxide, which the added thickness mostly repeats.", "note": "This is one small glass. Its step scatters from glass to glass by 0.6 to 1.2 V, depending on the layer, so only the mean of many is a prediction. A state's shares are as our DFT code divides it among the atoms, and another division would give other shares.", "caution": "Some of these results are doubtful; see the notes after them.", "zero_of_the_shifts": "The blank only adds HfO₂ to HfO₂, which should shift nothing, yet its vacuum step lies 0.26 ± 0.05 V from that of the stack with no layer, for an unknown cause. So the zero of these shifts is unsure by about that much, and those from the blank were mostly more negative than the measured ones.", "threshold_shift_of_all_cells_V": {"mean": -0.387, "standard_error": 0.08, "cells": 128, "mean_from_the_stack_with_no_layer": -0.123}, "r2SCAN": {"vacuum_step_hafnia_less_silica_eV": -0.05, "slab_gap_eV": 3.828, "highest_filled_state_shares": {"O": 0.95, "Si": 0.0, "Hf": 0.05, "Tb": 0.0}, "lowest_empty_state_shares": {"O": 0.61, "Si": 0.34, "Hf": 0.01, "Tb": 0.04}, "threshold_shift_V": -0.724, "largest_force_left_eV_per_angstrom": 0.077, "dopants": {"Tb": {"effective_coordination_number": 5.9, "oxygen_bond_angstrom": 2.304, "share_of_its_oxygens_on_Si": 0.28, "share_of_its_oxygens_on_Hf": 0.78}}, "Si_O_Si_bridges": 43, "oxygens_on_one_Si": 9, "O_O_bonds": 0}, "structure_from_the_learned_potentials": {"cell_angstrom": [10.5, 10.5, 29.0], "elements": "O O O O O O Si O O O O Si O Si O O O O O O Si Si O O O Si O O Si Si O O Si O O O Si Si O O O Si O Si O Si O O O O O Si Si Si O O Si Si O Si O Si O Si O O O Si O O O Si O O O Hf O O O Hf Hf Hf O O O Hf Hf O O O O O O O O O O O Hf O O Hf O Hf O Hf O O Hf Hf O O Hf O O Hf Hf Hf O O O O O Hf Hf Hf O O O O O O Hf O O O Hf Hf O O Hf Hf O O O O Tb O Tb Tb O Tb O Tb O O O O Tb O Tb Tb O O", "tags": "10001101011011010100010001101011110100110100101110011000110110110010001012112222121121221212222111111221211221212112211222212111121221121112221211111111111111111111", "positions_angstrom": [[10.248, 3.97, 12.437], [0.661, 9.747, 8.122], [6.392, 0.08, 5.857], [7.056, 6.276, 7.747], [8.358, 1.312, 12.133], [6.518, 4.464, 9.567], [3.548, 4.322, 8.369], [1.764, 10.353, 13.122], [1.014, 5.761, 5.499], [10.172, 9.122, 12.241], [6.168, 6.918, 12.947], [2.032, 4.522, 5.798], [3.914, 7.032, 11.649], [7.03, 9.16, 9.826], [0.21, 8.219, 6.004], [8.502, 2.042, 9.432], [8.786, 9.761, 6.847], [3.538, 5.382, 9.575], [6.623, 9.384, 8.271], [3.448, 2.837, 9.016], [7.683, 5.137, 8.678], [5.274, 7.871, 11.968], [4.848, 4.446, 7.4], [6.923, 8.059, 5.922], [3.56, 4.6, 5.146], [10.386, 5.929, 9.467], [4.799, 4.513, 11.65], [0.083, 6.417, 7.91], [2.21, 9.382, 8.47], [8.781, 2.547, 7.871], [8.553, 8.696, 10.16], [2.253, 4.994, 11.928], [0.332, 9.576, 13.665], [4.994, 9.297, 12.687], [0.452, 0.403, 5.744], [1.707, 2.412, 11.704], [10.4, 6.648, 6.3], [6.131, 1.59, 6.424], [0.641, 4.558, 9.984], [8.692, 7.038, 12.305], [1.228, 3.154, 5.349], [1.033, 3.97, 11.52], [7.602, 1.926, 6.984], [0.953, 1.858, 6.31], [0.187, 7.184, 10.483], [5.069, 4.354, 5.793], [8.777, 5.739, 9.691], [6.035, 8.12, 10.551], [6.351, 2.458, 11.178], [2.431, 1.623, 6.92], [10.278, 2.245, 7.364], [2.158, 1.574, 13.056], [7.653, 1.506, 10.716], [3.51, 1.493, 8.112], [5.62, 2.829, 5.473], [5.017, 1.381, 7.578], [7.568, 6.053, 12.957], [6.242, 4.083, 11.11], [8.871, 6.285, 5.814], [3.588, 5.507, 11.189], [2.815, 8.007, 8.309], [7.275, 6.494, 6.155], [7.972, 5.637, 14.426], [9.514, 7.993, 11.288], [2.263, 4.556, 7.41], [8.531, 4.134, 7.74], [6.815, 0.136, 10.472], [10.399, 9.663, 6.676], [6.222, 5.468, 5.4], [3.064, 0.186, 8.921], [9.995, 0.192, 14.483], [7.186, 9.444, 6.736], [2.22, 0.558, 18.331], [4.031, 10.363, 23.842], [4.318, 9.534, 19.565], [9.267, 8.016, 19.558], [9.268, 2.716, 21.84], [7.528, 7.923, 23.796], [7.533, 10.365, 23.844], [5.779, 3.964, 23.424], [7.724, 2.36, 16.645], [7.53, 1.305, 22.319], [0.46, 5.596, 15.481], [7.541, 1.24, 20.228], [4.029, 2.67, 23.791], [9.367, 1.25, 19.412], [4.034, 6.55, 22.318], [9.281, 0.186, 22.03], [9.331, 8.18, 17.552], [4.028, 5.113, 23.85], [9.577, 2.884, 15.862], [2.274, 2.71, 21.839], [0.534, 5.11, 23.854], [9.276, 7.964, 21.838], [5.783, 0.187, 22.027], [1.164, 2.826, 17.643], [7.406, 8.919, 19.336], [8.724, 3.183, 18.544], [2.351, 2.419, 19.284], [7.809, 6.42, 20.078], [6.447, 1.065, 17.767], [5.783, 9.215, 23.416], [5.776, 2.713, 21.836], [5.539, 8.037, 19.556], [7.529, 5.115, 23.854], [7.579, 4.994, 18.68], [3.878, 7.918, 15.114], [0.524, 2.668, 23.794], [9.278, 3.965, 23.428], [5.778, 2.009, 19.603], [5.782, 5.434, 22.034], [0.629, 8.312, 14.657], [7.53, 6.553, 22.324], [4.094, 6.709, 20.197], [3.958, 5.664, 16.442], [2.284, 9.212, 23.417], [0.534, 6.547, 22.321], [5.482, 7.197, 16.162], [2.354, 7.866, 18.316], [2.29, 7.959, 21.832], [7.523, 2.672, 23.797], [4.038, 7.921, 23.79], [9.282, 5.438, 22.042], [2.216, 6.216, 19.472], [4.03, 1.301, 22.316], [10.496, 4.374, 16.96], [3.122, 4.347, 19.237], [1.348, 5.561, 17.84], [0.433, 6.801, 20.193], [0.539, 7.918, 23.788], [5.396, 8.688, 17.451], [2.282, 5.432, 22.031], [9.281, 9.216, 23.422], [8.903, 5.564, 17.309], [9.14, 0.755, 17.459], [0.532, 10.359, 23.847], [4.663, 4.395, 17.818], [3.605, 9.744, 14.266], [3.97, 1.51, 20.252], [2.279, 0.184, 22.028], [0.53, 1.3, 22.321], [2.28, 3.964, 23.424], [0.638, 1.708, 20.2], [5.783, 7.962, 21.832], [5.954, 6.255, 18.045], [7.219, 8.005, 15.651], [4.211, 0.168, 17.329], [1.314, 2.146, 14.307], [0.783, 1.059, 16.309], [6.036, 0.966, 13.311], [6.537, 3.925, 16.947], [9.227, 7.01, 15.532], [2.564, 10.348, 15.839], [9.489, 2.408, 13.695], [10.231, 9.783, 19.669], [7.353, 1.9, 14.74], [5.177, 0.04, 15.15], [7.363, 4.702, 12.071], [7.595, 9.529, 17.224], [5.966, 3.942, 19.448], [2.087, 9.496, 19.811], [2.06, 6.957, 16.202], [3.759, 1.313, 13.235], [4.212, 2.416, 17.904]]}, "structure_after_r2SCAN": {"cell_angstrom": [10.5, 10.5, 29.0], "elements": "O O O O O O Si O O O O Si O Si O O O O O O Si Si O O O Si O O Si Si O O Si O O O Si Si O O O Si O Si O Si O O O O O Si Si Si O O Si Si O Si O Si O Si O O O Si O O O Si O O O Hf O O O Hf Hf Hf O O O Hf Hf O O O O O O O O O O O Hf O O Hf O Hf O Hf O O Hf Hf O O Hf O O Hf Hf Hf O O O O O Hf Hf Hf O O O O O O Hf O O O Hf Hf O O Hf Hf O O O O Tb O Tb Tb O Tb O Tb O O O O Tb O Tb Tb O O", "tags": "10001101011011010100010001101011110100110100101110011000110110110010001012112222121121221212222111111221211221212112211222212111121221121112221211111111111111111111", "positions_angstrom": [[10.253, 4.164, 12.272], [0.661, 9.747, 8.122], [6.392, 0.08, 5.857], [7.056, 6.276, 7.747], [8.44, 1.303, 12.059], [6.513, 4.5, 9.57], [3.548, 4.322, 8.369], [1.872, 10.63, 12.859], [1.014, 5.761, 5.499], [10.271, 9.326, 12.088], [6.147, 7.113, 12.988], [2.032, 4.522, 5.798], [3.959, 7.154, 11.572], [7.055, 9.252, 9.816], [0.21, 8.219, 6.004], [8.555, 2.075, 9.42], [8.786, 9.761, 6.847], [3.587, 5.406, 9.549], [6.623, 9.384, 8.271], [3.448, 2.837, 9.016], [7.683, 5.137, 8.678], [5.29, 8.02, 11.923], [4.848, 4.446, 7.4], [6.923, 8.059, 5.922], [3.56, 4.6, 5.146], [10.372, 6.004, 9.461], [4.827, 4.622, 11.658], [0.083, 6.417, 7.91], [2.193, 9.378, 8.529], [8.781, 2.547, 7.871], [8.603, 8.86, 10.098], [2.276, 5.168, 11.88], [0.494, 9.835, 13.46], [5.041, 9.503, 12.497], [0.452, 0.403, 5.744], [1.753, 2.612, 11.513], [10.4, 6.648, 6.3], [6.131, 1.59, 6.424], [0.713, 4.676, 9.885], [8.691, 7.292, 12.305], [1.228, 3.154, 5.349], [1.078, 4.15, 11.419], [7.602, 1.926, 6.984], [0.953, 1.858, 6.31], [0.164, 7.271, 10.455], [5.069, 4.354, 5.793], [8.774, 5.762, 9.686], [6.143, 8.154, 10.546], [6.477, 2.596, 11.223], [2.431, 1.623, 6.92], [10.278, 2.245, 7.364], [2.287, 1.823, 12.851], [7.697, 1.567, 10.686], [3.51, 1.493, 8.112], [5.62, 2.829, 5.473], [5.017, 1.381, 7.578], [7.573, 6.283, 12.959], [6.284, 4.216, 11.139], [8.871, 6.285, 5.814], [3.633, 5.62, 11.152], [2.776, 7.986, 8.457], [7.275, 6.494, 6.155], [7.967, 5.942, 14.444], [9.55, 8.164, 11.237], [2.263, 4.556, 7.41], [8.531, 4.134, 7.74], [6.788, 0.25, 10.402], [10.399, 9.663, 6.676], [6.222, 5.468, 5.4], [3.064, 0.186, 8.921], [10.158, 0.407, 14.324], [7.186, 9.444, 6.736], [2.395, 1.033, 18.053], [4.237, 10.937, 23.521], [4.553, 10.026, 19.2], [9.469, 8.528, 19.218], [9.473, 3.291, 21.52], [7.733, 8.497, 23.476], [7.739, 10.94, 23.524], [5.984, 4.538, 23.104], [7.917, 2.808, 16.427], [7.736, 1.88, 21.999], [0.63, 5.948, 15.197], [7.742, 1.775, 19.92], [4.235, 3.244, 23.471], [9.572, 1.717, 19.158], [4.239, 7.125, 21.998], [9.486, 0.761, 21.71], [9.545, 8.688, 17.205], [4.234, 5.688, 23.529], [9.749, 3.289, 15.597], [2.479, 3.284, 21.519], [0.74, 5.684, 23.534], [9.481, 8.538, 21.518], [5.988, 0.762, 21.707], [1.393, 3.283, 17.327], [7.621, 9.426, 18.983], [8.958, 3.678, 18.239], [2.557, 2.918, 18.979], [7.997, 6.953, 19.762], [6.621, 1.515, 17.486], [5.989, 9.79, 23.096], [5.982, 3.288, 21.516], [5.77, 8.507, 19.188], [7.734, 5.689, 23.533], [7.776, 5.481, 18.401], [4.085, 8.251, 14.819], [0.73, 3.242, 23.474], [9.483, 4.539, 23.108], [5.964, 2.467, 19.3], [5.988, 6.009, 21.714], [0.902, 8.581, 14.39], [7.736, 7.128, 22.004], [4.296, 7.24, 19.871], [4.182, 6.064, 16.124], [2.49, 9.787, 23.096], [0.74, 7.122, 22.001], [5.736, 7.58, 15.798], [2.584, 8.31, 17.995], [2.495, 8.534, 21.512], [7.729, 3.246, 23.476], [4.243, 8.495, 23.469], [9.488, 6.012, 21.721], [2.424, 6.685, 19.174], [4.236, 1.876, 21.996], [10.662, 4.791, 16.703], [3.346, 4.832, 18.941], [1.502, 5.994, 17.589], [0.66, 7.377, 19.874], [0.745, 8.493, 23.468], [5.624, 9.073, 17.109], [2.488, 6.006, 21.711], [9.487, 9.791, 23.101], [9.121, 6.07, 17.075], [9.331, 1.221, 17.218], [0.738, 10.934, 23.527], [4.876, 4.833, 17.51], [3.681, 10.049, 14.069], [4.153, 2.0, 19.939], [2.484, 0.758, 21.708], [0.735, 1.874, 22.001], [2.486, 4.538, 23.104], [0.838, 2.249, 19.889], [5.989, 8.537, 21.512], [6.18, 6.698, 17.721], [7.423, 8.506, 15.26], [4.394, 0.566, 17.094], [1.471, 2.402, 14.108], [0.97, 1.422, 16.158], [6.188, 1.138, 13.184], [6.744, 4.374, 16.656], [9.417, 7.419, 15.27], [2.666, 10.58, 15.648], [9.615, 2.547, 13.536], [10.444, 10.28, 19.355], [7.528, 2.128, 14.588], [5.267, 0.344, 14.958], [7.376, 4.936, 12.062], [7.781, 10.022, 16.843], [6.184, 4.395, 19.135], [2.287, 9.933, 19.53], [2.269, 7.331, 15.917], [3.881, 1.571, 13.012], [4.407, 2.872, 17.598]]}, "notes_on_the_results": {"known_limit": "Where our DFT code holds a lanthanide's 4f shell in the core, it uses pslibrary's PAW files with an added f projector. That projector was set by agreement with VASP, so a repeat in VASP isn't wholly independent. "}, "run_times": ["melt and quench of 2 cells with the learned potential PET-MAD, 64 runs (164 atoms): 2,140 to 5,360 s each on 4 vCPUs (AMD EPYC, Intel Xeon).", "r²SCAN relaxation in our DFT code, 128 runs (164 atoms): 125 to 1,209 s each on 16 vCPUs (AMD EPYC, Intel Xeon).", "HSE06 single point in our DFT code, 4 runs (164 atoms): 485 to 1,834 s each on 16 vCPUs (AMD EPYC, Intel Xeon)."]}